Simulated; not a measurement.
{"formula": "Cs3TeF", "space_group": "Pm-3m", "property": "electric field gradients and quadrupole couplings", "method": {"name": "r²SCAN+rVV10", "program": "dft", "known_error": "In our tests on 74 crystals, 83 quadrupole couplings of various elements lay typically 10% from the measured ones, and within 25% four times in five, though small ones can be far off."}, "notes": ["The gradients are for atoms at rest. Vzz is the tensor's principal value of largest size. A coupling is the size of eQVzz/h, for the isotope's tabulated quadrupole moment Q (Stone, IAEA, INDC(NDS)-0833, 2021).", "Spin–orbit coupling is left out, which can move the gradients at and beside Te. In our tests it moved some heavy elements' by next to nothing, and Bi's in Bi₂Se₃ by over half.", "The remaining notes are on the crystal's structure and ground state.", "The gap in r²SCAN+rVV10 is typically 20 to 30% too narrow, by our tests.", "With spin–orbit coupling a gap in r²SCAN+rVV10 is usually too narrow, so it needn't be nearer the real one than the gap without."], "values": {"sites": {"Cs": {"Vzz_1e21_V_per_m2": -6.99, "asymmetry": 0.0, "Vzz_axis": "along ⟨100⟩ (towards a neighbouring F)", "isotope": "133Cs", "quadrupole_coupling_size_MHz": 0.58, "highest_NQR_line_MHz": 0.124}, "Te": {"Vzz_1e21_V_per_m2": 0.0}, "F": {"Vzz_1e21_V_per_m2": 0.0}}}, "structure": {"cell": {"a": 5.775}, "sites": [["Cs", "3c", 0, 0.5, 0.5], ["Te", "1a", 0, 0, 0], ["F", "1b", 0.5, 0.5, 0.5]], "relaxed_in": "r²SCAN+rVV10", "starting_structure": "a calculated one from the Alexandria database"}, "ground_state": {"method": "r²SCAN+rVV10", "program": "dft", "energy_above_hull_meV_per_atom": 0, "magnetic_order": "none"}, "notes_on_the_results": {"notes": ["Among the atoms of Cs, Vzz lies along 3 different directions."]}, "run_times": {"this_property": ["r²SCAN+rVV10 single point with electric field gradients (5 atoms, 256 k-points): 11 s on 4 vCPUs (Intel Xeon)."]}}